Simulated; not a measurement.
{"material": "amorphous Hf₆₁Sc₃₉ oxide", "family": "amorphous high-κ oxides", "design": {"base": "Hf", "second": "Sc", "second_percent": 39, "third": null, "third_percent": 0, "fourth": null, "fourth_percent": 0, "nitrogen": 0}, "nominal_atomic_percent": {"Hf": 21.75, "O": 64.35, "Sc": 13.9}, "method": "The learned potential PET-MAD-S 1.6 cooled 6 melts of about 101 atoms (starting temperature 4300 to 4500 K) at 94 to 290 K/ps, with its pressure corrected to DFT's, to 45% of their starting temperature, and then to 300 K in a few ps. r²SCAN+rVV10 then relaxed each glass's atoms and volume at 0 K. Springs kept the hot anions from pairing. So fast a quench leaves more disorder than a real glass has, and the composition may really crystallise or unmix. VASP then calculated the cells in r²SCAN+rVV10 at one k-point, without spin. A cell counts as relaxed if no force is over 0.15 eV/Å. A learned potential proposes how the ions follow a strain or a field, and directions in which it slides are pinned. That can leave one cell's modulus a fifth too high. The moduli are Voigt's averages, an upper bound. Neighbours are counted within 1.32 times the cation's usual distance to its three nearest anions, and their means are over the cations. The mean bond length averages each kind of bond's median. The formation energy is from the elements' crystals and molecules, whose runs had their own cutoff and k-meshes, with no correction. The electrons' responses are plain r²SCAN's. The spectrum is of independent electrons on a finer mesh, with the empty bands raised by HSE06's shift. Tauc's line is fitted where α is 30,000 to 200,000 per cm, and no gap is given where it ends well below the cells' lowest transitions. The index is at 633 nm, from ε∞ in a finite field, with that spectrum's dispersion.", "check_against_measurements": {"summary": "Against measurements on dense films and bulk glasses of oxides and oxynitrides, this method's mean error, and its root-mean-square error in a change, were: density 1% low and 5% (45 cases); Young's modulus 18% low and 21% (29 cases); index 1% high and 3% (34 cases); dielectric constant κ 3% low and 37% (76 cases); Tauc gap 13% low and 23% (31 cases, and 1 with no value). Over amorphous materials of all sorts, they were 1% high and 2% for 50 bond lengths, and 1% high and 13% for 53 coordination numbers. No formation energy or thermal conductivity was compared.", "properties": {"density": {"bar": "met", "least_change_taken_as_resolved": "12%"}, "Young's modulus": {"bar": "missed, with an error in a change of 21% (23% among films), against a bar of 11% and 64% for predicting no change", "least_change_taken_as_resolved": "26%"}, "refractive index": {"bar": "missed, with an error in a change of 4.1% among films, against a bar of 3.5% and 19% for predicting no change", "least_change_taken_as_resolved": "7%"}, "dielectric constant κ": {"bar": "missed, with an error in a change of 37% (45% among films), against a bar of 15% and 90% for predicting no change", "least_change_taken_as_resolved": "57%"}, "Tauc gap": {"bar": "missed, with an error in a change of 23%, against a bar of 9% and 39% for predicting no change", "least_change_taken_as_resolved": "26%"}, "mean bond length": {"bar": "missed, with an error in a change of 2.7% among films, against a bar of 2% and 22% for predicting no change", "least_change_taken_as_resolved": "4%"}, "mean coordination number": {"bar": "missed, with an error in a change of 13% (15% among films), against a bar of 10% and 69% for predicting no change", "least_change_taken_as_resolved": "17%"}}}, "density_g_per_cm3": {"mean": 7.425, "standard_error": 0.076, "cells": 6}, "youngs_modulus_gpa": {"mean": 139.664, "standard_error": 5.521, "cells": 5}, "refractive_index": {"mean": 2.094, "standard_error": 0.007, "cells": 4}, "static_dielectric_constant": {"mean": 20.127, "standard_error": 0.353, "cells": 4}, "tauc_gap_ev": {"mean": 5.493, "standard_error": 0.037, "cells": 4}, "mean_coordination": {"mean": 6.144, "standard_error": 0.035, "cells": 6}, "mean_bond_length_angstrom": {"mean": 2.098, "standard_error": 0.002, "cells": 6}, "formation_energy_ev_per_atom": {"mean": -3.751, "standard_error": 0.005, "cells": 6}, "reuss_lower_bound_on_youngs_modulus_gpa": 127.04, "neighbours": {"Hf": {"O": {"number": 6.25, "median_distance_angstrom": 2.095}}, "O": {"Hf": {"number": 2.115, "median_distance_angstrom": 2.095}, "Sc": {"number": 1.287, "median_distance_angstrom": 2.104}}, "Sc": {"O": {"number": 5.976, "median_distance_angstrom": 2.104}}}, "spectrum": {"note": "Near and below the gap it includes the defect states that so fast a quench leaves.", "photon_energy_ev": [4.5, 5.0, 5.5, 6.0, 6.5, 7.0, 7.5, 8.0, 8.5], "epsilon_2": [0.0, 0.0, 0.056, 0.451, 1.641, 3.364, 4.674, 5.415, 5.627]}, "notes_on_the_results": {"remarks": ["1 of the 6 melts showed Bragg peaks at first, and ended amorphous only when cooled again, faster.", "Cell 3 gave no elastic constants. They came out unstable, which this method's noise can cause.", "HSE06's highest filled and lowest empty levels at Γ, which may be a defect's, lie 5.27, 5.37, 5.47, 5.25 eV apart in the cells. It puts the six levels on each side of the gap 1.19 eV further apart, on average, than r²SCAN does.", "Tauc's line is fitted to the cells' mean r²SCAN spectrum of independent electrons, raised by that much, where α is 30,000 to 200,000 cm⁻¹. α first reaches 10,000 cm⁻¹ at 5.60 eV and 100,000 cm⁻¹ at 6.25 eV.", "The cells' own indices are 2.112, 2.096, 2.086, 2.081, and those cells' mean density is 7.526 g/cm³."]}, "run_times": ["melt and quench on the learned potential PET-MAD-S 1.6 (with VASP's single points, to correct its pressure), 6 runs (101 atoms): 5,157 to 11,955 s each on 4 vCPUs (AMD EPYC, Intel Xeon).", "r²SCAN+rVV10 relaxation in VASP, 6 runs (101 atoms): 387 to 2,012 s each on 16 vCPUs (AMD EPYC, Intel Xeon).", "r²SCAN response to a field in VASP, 4 runs (101 atoms): 1,565 to 1,963 s each on 16 vCPUs (AMD EPYC, Intel Xeon).", "r²SCAN+rVV10 force constants in VASP, 4 runs (101 atoms): 665 to 1,001 s each on 16 vCPUs (AMD EPYC, Intel Xeon).", "r²SCAN+rVV10 elastic constants in VASP, 5 runs (101 atoms): 1,140 to 2,588 s each on 16 vCPUs (AMD EPYC, Intel Xeon).", "HSE06 levels in VASP, 4 runs (101 atoms): 176 to 278 s each on 16 vCPUs (AMD EPYC).", "r²SCAN optical spectrum in VASP, 4 runs (101 atoms): 518 to 976 s each on 16 vCPUs (AMD EPYC).", "r²SCAN+rVV10 elastic constants in VASP, with no result: 953 s on 16 vCPUs (AMD EPYC)."]}